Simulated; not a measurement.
{"formula": "Mg3Pd2Ga4", "space_group": "C2/m", "property": "electric field gradients and quadrupole couplings", "method": {"name": "r²SCAN", "program": "our DFT code", "known_error": "In our tests on 74 crystals, 83 quadrupole couplings of various elements lay typically 10% from the measured ones, and within 25% four times in five, though small ones can be far off."}, "notes": ["The gradients are for atoms at rest. Vzz is the tensor's principal value of largest size. A coupling is the size of eQVzz/h, for the isotope's tabulated quadrupole moment Q (Stone, IAEA, INDC(NDS)-0833, 2021). A site's number counts its element's sites in the structure's order.", "The gradient at Pd is what is left of large parts that cancel. In our repeats of gradients over 0.3 × 10²¹ V/m² that passed our other checks, our DFT code's and VASP's sizes differed by over a quarter at 3 of 36 sites of Pd and 12 of 55 of Pt."], "caution": "Some of these results are doubtful; see the notes after them.", "values": {"sites": {"Mg1": {"Vzz_1e21_V_per_m2": 2.9, "asymmetry": 0.85, "isotope": "25Mg", "quadrupole_coupling_size_MHz": 14.0, "highest_NQR_line_MHz": 3.78}, "Mg2": {"Vzz_1e21_V_per_m2": -0.63, "asymmetry": 0.46, "isotope": "25Mg", "quadrupole_coupling_size_MHz": 3.02, "highest_NQR_line_MHz": 0.872}, "Pd": {"Vzz_1e21_V_per_m2": 3.3, "asymmetry": 0.45, "isotope": "105Pd", "quadrupole_coupling_size_MHz": 52.7, "highest_NQR_line_MHz": 15.2}, "Ga1": {"Vzz_1e21_V_per_m2": 4.01, "asymmetry": 0.93, "Vzz_axis": "at 85° to its shortest bond (to Pd)", "isotope": "69Ga", "quadrupole_coupling_size_MHz": 16.6, "highest_NQR_line_MHz": 9.41}, "Ga2": {"Vzz_1e21_V_per_m2": 6.63, "asymmetry": 0.02, "Vzz_axis": "at 80° to its shortest bond (to Pd)", "isotope": "69Ga", "quadrupole_coupling_size_MHz": 27.4, "highest_NQR_line_MHz": 13.7}}}, "structure": {"cell": {"a": 9.697, "b": 4.374, "c": 7.492, "beta": 106.89}, "sites": [["Mg", "2a", 0, 0, 0], ["Mg", "4i", 0.4572, 0, 0.6779], ["Pd", "4i", 0.2486, 0, 0.267], ["Ga", "4i", 0.1426, 0, 0.561], ["Ga", "4i", 0.3096, 0, 0.944]], "relaxed_in": "r²SCAN", "starting_structure": "a calculated one from the Alexandria database"}, "ground_state": {"method": "r²SCAN", "program": "our DFT code", "energy_above_hull_meV_per_atom": 26, "magnetic_order": "none"}, "notes_on_the_results": {"notes": ["By Löwdin's projections, Ga1's p orbital along the axis of Vzz holds 0.81 electrons, and the two across it 0.94 each on average; Ga2's p orbital along the axis of Vzz holds 0.87 electrons, and the two across it 0.93 each on average. These counts move charge from anions to cations, so they compare only between sites with like neighbours, and to about 0.03 electron. In our tests an imbalance of under 0.2 electron followed the gradient poorly.", "At Mg1, Mg2 and Pd, a coarser mesh of k-points may change the gradient by up to a quarter, or by 0.04 × 10²¹ V/m² where it is small.", "Where the asymmetry is near 1, Vzz's sign and axis say little.", "The remaining notes are on the crystal's structure and ground state.", "The crystal's relaxation began in space group P-1 with 9 atoms in the primitive cell, and ended within 0.03 Å of the higher symmetry of space group C2/m.", "Another structure of this formula, one from Alexandria in space group C2/m too but with its atoms arranged differently, lies 17 meV per atom below the crystal."]}, "run_times": {"this_property": ["Our DFT code, r²SCAN single point with electric field gradients, 2 runs (9 atoms): 28 s (1,344 k-points) and 58 s (2,880 k-points) on 16 vCPUs (AMD EPYC).", "Our DFT code, r²SCAN single point (9 atoms, 660 k-points): 17 s on 16 vCPUs (AMD EPYC).", "Together these used 27 vCPU-minutes."]}}